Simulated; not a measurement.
{"formula": "In2VBr5", "space_group": "Fmm2", "property": "refractive index and optical absorption", "method": {"name": "r²SCAN+U+rVV10 by independent particles, moved to HSE06's gap, without excitons, local fields, phonons or spin–orbit coupling", "program": "dft", "known_error": "We have no test on magnets, and in our tests on 54 other crystals with direct gaps over 1.2 eV, it missed the refractive index measured below the gap by 3% on average."}, "notes": ["In a magnet one shift for all transitions is crude, and those within an ion's own shell, which colour many such crystals, are missing. Local fields would lower the index and the absorption most for light polarised perpendicular to its layers. In our tests on four layered semiconductors, that index less the one within the layers was 0.2 to 0.6 too high, so a large birefringence may be half the real one, and a small one many times too small or of the wrong sign.", "Spin–orbit coupling, which is left out, may change the gap and this spectrum.", "HSE06 can hold up moments and open a false gap in a compound that is really a metal, as many with one d electron or a mixed valence are.", "The onsets share the error of HSE06's gap. In our tests on 44 magnetic insulators of 3d metals, HSE06 missed the measured gap, mostly an edge of absorption, by 0.7 eV on average, and was usually too wide.", "The remaining notes are on the crystal's structure and ground state.", "In our tests on five chlorides and bromides, the gap in r²SCAN with a U was up to 1.5 eV too narrow.", "r²SCAN+U+rVV10 can choose the wrong magnetic order, or give one to a crystal that really has none."], "caution": "Some of these results are doubtful; see the notes after them.", "values": {"refractive_index_at_long_wavelengths": 2.07, "electronic_permittivity": 4.28, "refractive_index_at_589_nm": 2.19, "refractive_index_at_589_nm_by_polarisation": {"along a": 2.24, "along b": 2.16, "along c": 2.17}, "birefringence_at_long_wavelengths": 0.059, "birefringence_at_589_nm": 0.073, "abbe_number": null, "onset_of_direct_absorption_at_1_per_μm_eV": 2.35, "onset_above_band_gap_eV": 0.21, "onset_of_direct_absorption_at_10_per_μm_eV": 3.77, "direct_absorption_at_589_nm_per_μm": 0, "efficiency_of_an_ideal_solar_cell_0.5_μm_thick_by_direct_absorption_percent": 10.9}, "structure": {"cell": {"a": 10.308, "b": 10.934, "c": 9.82}, "sites": [["In", "8b", 0.25, 0.25, 0], ["V", "4a", 0, 0, 0.2322], ["Br", "4a", 0, 0, 0.4709], ["Br", "8c", 0, 0.2338, 0.2025], ["Br", "8d", 0.229, 0, 0.1674]], "relaxed_in": "r²SCAN+U+rVV10 (U = 1 eV on V)", "starting_structure": "a calculated one from the Alexandria database"}, "ground_state": {"method": "r²SCAN+U+rVV10", "program": "dft", "energy_above_hull_meV_per_atom": 180, "magnetic_order": "antiferromagnetic"}, "notes_on_the_results": {"notes": ["Every transition is moved up by 0.95 eV, which makes the least direct gap 2.22 eV, as in HSE06. The band gap in HSE06 is 2.14 eV, and without phonons nothing is absorbed between the two.", "The transition across r²SCAN+U+rVV10's least direct gap is forbidden or nearly so: its Kane energy 2|p|²/m is under 0.01 eV. The first transition at that point whose mean Kane energy is 1 eV or more lies 1.98 eV higher.", "Some polarisation reaches 1 per μm at 2.33 eV, but from 2.46 to 2.63 eV none does, and only at 2.68 eV do they all. By axis, it is first reached at 2.63 eV along a, 2.33 eV along b and 2.34 eV along c. In between, the strongest absorption falls back to 0.21 per μm, at 2.58 eV.", "Up to 9 eV, the mean ε₂, smoothed by 0.1 eV, has peaks of 6.7 at 5.2 eV and 7.1 at 6.1 eV.", "The mean index rises by 0.0937 from 656 to 486 nm, for an Abbe number of 12.7, which doesn't count, since the crystal absorbs at or near those wavelengths.", "Sunlight (AM1.5G) offers 11.7 mA/cm² above the band gap of 2.14 eV, of which a film 500 nm thick on a mirror, with no reflection at its front, absorbs 6.5 by direct transitions. With only the radiative loss of a perfect absorber with that gap, a film's efficiency would be 10.9%.", "A weaker band lies below the main absorption, and the onset at 1 per μm may be either's.", "The remaining notes are on the crystal's structure and ground state.", "The crystal's relaxation moved far from the starting structure."]}, "run_times": {"this_property": ["HSE06 single point with band energies (16 atoms, 16 k-points, bands at 3 k-points, spin-polarised): 69 s on 16 vCPUs (Intel Xeon).", "r²SCAN+U+rVV10 single point with independent-particle optics (16 atoms, 72 k-points, 36-point k-mesh for the optics, 179 bands, k·p interpolation between the k-points, spin-polarised): 2.2 min on 16 vCPUs (Intel Xeon).", "r²SCAN+U+rVV10 single point with independent-particle optics (16 atoms, 72 k-points, 1 k-point for the optics, 37 empty bands, spin-polarised): 83 s on 16 vCPUs (Intel Xeon).", "Together these used 77 vCPU-minutes."]}}